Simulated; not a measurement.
{"material": "amorphous La₃₀Zr₂₇Ta₂₅Al₁₈ oxide", "family": "amorphous high-κ oxides", "design": {"base": "Zr", "second": "La", "second_percent": 30, "third": "Al", "third_percent": 18, "fourth": "Ta", "fourth_percent": 25, "nitrogen": 0}, "nominal_atomic_percent": {"Al": 6.24, "La": 10.4, "O": 65.34, "Ta": 8.67, "Zr": 9.36}, "method": "One cell of this glass, which learned potentials quenched from the melt and DFT then relaxed. One cell's values scatter about the glass's. Springs kept the hot anions from pairing. So fast a quench leaves more disorder than a real glass has, and the composition may really crystallise or unmix. VASP then calculated the cells in r²SCAN+rVV10 at one k-point, without spin. A cell counts as relaxed if no force is over 0.15 eV/Å. A learned potential proposes how the ions follow a strain or a field, and directions in which it slides are pinned. That can leave one cell's modulus a fifth too high. The moduli are Voigt's averages, an upper bound. Neighbours are counted within 1.32 times the cation's usual distance to its three nearest anions, and their means are over the cations. The mean bond length averages each kind of bond's median. The formation energy is from the elements' crystals and molecules, whose runs had their own cutoff and k-meshes, with no correction. The electrons' responses are plain r²SCAN's. The spectrum is of independent electrons on a finer mesh, with the empty bands raised by HSE06's shift. Tauc's line is fitted where α is 30,000 to 200,000 per cm, and no gap is given where it ends well below the cells' lowest transitions. The index is at 633 nm, from ε∞ in a finite field, with that spectrum's dispersion.", "check_against_measurements": {"summary": "Against measurements on dense films and bulk glasses of oxides and oxynitrides, this method's mean error, and its root-mean-square error in a change, were: density 1% low and 5% (45 cases); Young's modulus 18% low and 21% (29 cases); index 1% high and 3% (34 cases); dielectric constant κ 3% low and 37% (76 cases); Tauc gap 13% low and 23% (31 cases, and 1 with no value). Over amorphous materials of all sorts, they were 1% high and 2% for 50 bond lengths, and 1% high and 13% for 53 coordination numbers. No formation energy or thermal conductivity was compared.", "properties": {"density": {"bar": "met", "least_change_taken_as_resolved": "12%"}, "Young's modulus": {"bar": "missed, with an error in a change of 21% (23% among films), against a bar of 11% and 64% for predicting no change", "least_change_taken_as_resolved": "26%"}, "refractive index": {"bar": "missed, with an error in a change of 4.1% among films, against a bar of 3.5% and 19% for predicting no change", "least_change_taken_as_resolved": "7%"}, "dielectric constant κ": {"bar": "missed, with an error in a change of 37% (45% among films), against a bar of 15% and 90% for predicting no change", "least_change_taken_as_resolved": "57%"}, "Tauc gap": {"bar": "missed, with an error in a change of 23%, against a bar of 9% and 39% for predicting no change", "least_change_taken_as_resolved": "26%"}, "mean bond length": {"bar": "missed, with an error in a change of 2.7% among films, against a bar of 2% and 22% for predicting no change", "least_change_taken_as_resolved": "4%"}, "mean coordination number": {"bar": "missed, with an error in a change of 13% (15% among films), against a bar of 10% and 69% for predicting no change", "least_change_taken_as_resolved": "17%"}}}, "known_limit": "In the comparison with measurements, five of nine films with much La or Zr had a calculated κ of 1.6 to 1.8 times the measured one, though two of LaLuO₃ had a third too little. So a rise in κ that comes from adding either may not be real.", "atoms_in_the_cell": {"Al": 6, "La": 10, "O": 64, "Ta": 8, "Zr": 10}, "density_g_per_cm3": 5.825, "youngs_modulus_gpa": 84.918, "mean_coordination": 5.853, "mean_bond_length_angstrom": 2.162, "formation_energy_ev_per_atom": -3.461, "bulk_modulus_gpa": 74.484, "shear_modulus_gpa": 32.412, "failures": [], "structure_from_the_learned_potential": {"cubic_cell_side_angstrom": 11.226, "positions_angstrom": {"Al": [[2.011, 6.18, 2.676], [4.81, 4.812, 3.358], [8.576, 7.695, 4.217], [2.847, 8.847, 9.13], [6.303, 7.006, 5.126], [10.282, 5.922, 2.036]], "La": [[9.198, 2.613, 2.898], [1.151, 0.766, 0.924], [2.999, 8.712, 5.088], [8.809, 0.841, 10.946], [10.321, 9.447, 2.237], [6.357, 2.873, 8.694], [1.111, 4.304, 5.053], [4.834, 11.189, 11.063], [4.311, 1.026, 3.331], [2.605, 1.069, 7.767]], "O": [[10.691, 5.971, 5.527], [4.433, 8.914, 3.237], [1.914, 7.934, 3.027], [2.988, 10.508, 1.325], [0.226, 10.462, 4.269], [8.422, 1.977, 8.798], [7.091, 9.803, 7.008], [3.327, 8.764, 7.395], [6.406, 7.979, 8.884], [9.26, 8.81, 9.928], [8.362, 4.416, 4.61], [2.593, 5.805, 6.273], [10.924, 6.754, 0.572], [7.602, 2.62, 0.803], [0.08, 5.216, 9.677], [2.802, 6.482, 1.147], [4.462, 9.61, 9.381], [11.093, 2.344, 4.295], [10.74, 2.62, 11.127], [11.157, 10.134, 0.032], [3.858, 2.125, 1.021], [0.262, 0.54, 6.518], [9.013, 4.788, 1.633], [6.061, 10.746, 4.38], [7.909, 6.723, 10.703], [0.495, 2.602, 8.282], [5.957, 2.236, 6.471], [4.414, 1.764, 9.506], [3.126, 5.204, 3.574], [8.002, 6.888, 5.714], [1.983, 1.911, 10.257], [6.9, 7.761, 3.646], [10.338, 0.275, 9.076], [2.982, 3.79, 8.503], [9.029, 9.363, 4.414], [1.669, 10.248, 8.965], [5.721, 5.395, 4.807], [0.512, 5.271, 2.793], [9.991, 3.606, 6.681], [2.488, 8.439, 10.853], [5.844, 0.108, 1.875], [5.256, 5.499, 7.898], [7.522, 4.521, 9.762], [7.022, 10.685, 10.28], [2.802, 11.042, 5.083], [8.051, 9.331, 1.399], [7.317, 4.46, 6.952], [5.458, 8.785, 0.789], [1.966, 1.356, 3.004], [0.394, 7.81, 9.473], [5.176, 4.149, 10.631], [9.086, 6.203, 8.081], [8.844, 0.537, 6.294], [2.182, 2.277, 5.77], [7.502, 1.996, 4.472], [9.991, 0.642, 1.85], [2.856, 6.77, 9.089], [5.835, 5.031, 1.968], [5.253, 8.013, 6.066], [4.947, 11.072, 7.129], [10.587, 9.227, 7.45], [9.688, 7.238, 2.993], [2.132, 4.384, 10.951], [5.153, 3.169, 3.973]], "Ta": [[3.409, 5.477, 7.866], [6.662, 3.533, 5.203], [5.356, 9.246, 7.637], [11.046, 9.755, 9.323], [9.18, 5.239, 6.237], [0.662, 3.4, 9.948], [3.66, 3.114, 10.719], [1.191, 0.944, 4.698]], "Zr": [[1.599, 6.538, 10.76], [10.116, 10.245, 5.879], [9.96, 1.744, 7.566], [3.372, 8.554, 1.512], [7.205, 4.548, 0.634], [7.107, 6.07, 8.611], [6.334, 9.534, 2.657], [6.75, 0.292, 6.0], [9.88, 6.831, 9.921], [7.262, 8.768, 10.787]]}}, "structure_relaxed_by_dft": {"cubic_cell_side_angstrom": 11.205, "positions_angstrom": {"Al": [[2.013, 6.132, 2.665], [4.81, 4.789, 3.33], [8.521, 7.671, 4.183], [2.828, 8.831, 9.136], [6.263, 6.987, 5.136], [10.266, 5.892, 2.037]], "La": [[9.167, 2.596, 2.888], [1.156, 0.786, 0.883], [2.924, 8.705, 5.099], [8.812, 0.822, 10.914], [10.315, 9.422, 2.231], [6.339, 2.872, 8.661], [1.113, 4.301, 5.07], [4.839, 11.189, 11.055], [4.284, 1.016, 3.334], [2.655, 0.976, 7.691]], "O": [[10.689, 5.994, 5.505], [4.393, 8.984, 3.271], [1.907, 7.887, 3.025], [2.997, 10.494, 1.299], [0.248, 10.382, 4.262], [8.373, 1.927, 8.719], [7.082, 9.78, 6.99], [3.296, 8.84, 7.384], [6.395, 7.974, 8.879], [9.239, 8.779, 9.92], [8.358, 4.427, 4.586], [2.579, 5.861, 6.24], [10.923, 6.719, 0.583], [7.589, 2.606, 0.749], [0.099, 5.213, 9.618], [2.828, 6.459, 1.153], [4.445, 9.578, 9.393], [11.057, 2.329, 4.308], [10.726, 2.597, 11.02], [11.108, 10.132, 0.041], [3.846, 2.148, 1.05], [0.248, 0.491, 6.495], [9.011, 4.751, 1.621], [6.051, 10.738, 4.406], [7.893, 6.694, 10.689], [0.521, 2.562, 8.204], [5.912, 2.268, 6.441], [4.422, 1.788, 9.504], [3.118, 5.141, 3.56], [7.972, 6.881, 5.698], [2.012, 1.916, 10.221], [6.836, 7.734, 3.644], [10.309, 0.268, 9.036], [2.912, 3.862, 8.516], [8.963, 9.349, 4.378], [1.656, 10.23, 8.984], [5.685, 5.376, 4.803], [0.509, 5.228, 2.802], [9.988, 3.613, 6.665], [2.465, 8.421, 10.861], [5.852, 0.128, 1.89], [5.249, 5.465, 7.895], [7.531, 4.519, 9.707], [6.998, 10.641, 10.27], [2.787, 11.039, 5.173], [8.043, 9.331, 1.419], [7.31, 4.478, 6.918], [5.445, 8.772, 0.823], [1.942, 1.29, 2.997], [0.394, 7.792, 9.472], [5.186, 4.179, 10.625], [9.08, 6.195, 8.049], [8.85, 0.501, 6.253], [2.17, 2.275, 5.744], [7.509, 1.985, 4.487], [9.998, 0.659, 1.861], [2.863, 6.817, 9.062], [5.851, 5.049, 1.962], [5.219, 7.975, 6.104], [4.975, 11.104, 7.184], [10.566, 9.168, 7.448], [9.65, 7.21, 2.977], [2.12, 4.377, 10.958], [5.178, 3.148, 3.912]], "Ta": [[3.398, 5.516, 7.837], [6.659, 3.549, 5.181], [5.351, 9.238, 7.645], [11.003, 9.721, 9.31], [9.18, 5.249, 6.223], [0.697, 3.389, 9.861], [3.664, 3.136, 10.717], [1.157, 0.928, 4.7]], "Zr": [[1.608, 6.527, 10.749], [10.093, 10.164, 5.858], [9.949, 1.727, 7.522], [3.382, 8.536, 1.529], [7.199, 4.55, 0.601], [7.094, 6.069, 8.569], [6.331, 9.543, 2.693], [6.757, 0.322, 6.01], [9.868, 6.79, 9.905], [7.241, 8.731, 10.803]]}}, "run_times": ["melt and quench on the learned potential PET-MAD-S 1.6 (with VASP's single points, to correct its pressure), 6 runs (98 to 101 atoms): 7,258 to 11,271 s each on 4 vCPUs (AMD EPYC).", "r²SCAN+rVV10 relaxation in VASP, 6 runs (98 to 101 atoms): 764 to 1,901 s each on 16 vCPUs (AMD EPYC).", "r²SCAN response to a field in VASP, 4 runs (98 to 101 atoms): 1,884 to 4,570 s each on 16 vCPUs (AMD EPYC, Intel Xeon).", "r²SCAN+rVV10 force constants in VASP, 4 runs (98 to 101 atoms): 658 to 1,264 s each on 16 vCPUs (AMD EPYC, Intel Xeon).", "r²SCAN+rVV10 elastic constants in VASP, 6 runs (98 to 101 atoms): 1,264 to 3,439 s each on 16 vCPUs (AMD EPYC).", "HSE06 levels in VASP, 4 runs (98 to 101 atoms): 418 to 577 s each on 16 vCPUs (AMD EPYC).", "r²SCAN optical spectrum in VASP, 4 runs (98 to 101 atoms): 724 to 1,435 s each on 16 vCPUs (AMD EPYC).", "r²SCAN response to a field in VASP (again, by damped steps, as the Born charges had missed their sum rule) (98 atoms): 2,878 s on 16 vCPUs (Intel Xeon)."]}